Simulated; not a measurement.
{"formula": "Ga7AlAs8", "space_group": "F-43m", "property": "point defect", "of": {"defect": "As on Al's site"}, "method": {"name": "HSE06 supercell at one k-point, with the atoms relaxed from where r²SCAN left them after a search in PBEsol, and corrected for its size, with r²SCAN's changes of energy in a larger supercell of 128 atoms", "program": "VASP 6.6.1, with our DFT code for the band gap and the permittivities, and pydefect 0.10.1 for the correction", "known_error": "This sort of defect wasn't checked systematically, but donors' levels deeper than 0.1 eV were 0.3 eV from measured ones on average, and anion vacancies' 0.5 eV; those tests had no larger supercell and no relaxation in the hybrid."}, "notes": ["Charges from +2 to 0 were calculated, in a supercell of 64 atoms whose images lie 11.3 Å apart. There, at one mean-value k-point, away from Γ, VASP relaxed seven defect structures with PBEsol, and then, with r²SCAN, the best at each charge that the defect held. A relaxation stops, often at its first step in the second functional, once it is predicted to gain under 4 meV more in the first or 8 meV in the second, and that gain is counted. One that runs out of steps may have up to 50 meV left. The size correction (after Kumagai and Oba) uses a static permittivity of 13.1.", "Only the nearest neighbours are listed, so longer bonds may be left out."], "caution": "Some of these results are doubtful; see the notes after them.", "structure": {"cell": {"a": 11.337}, "sites": [["Ga", "4a", 0, 0, 0], ["Ga", "24g", 0.0002, 0.25, 0.25], ["Al", "4b", 0.5, 0.5, 0.5], ["As", "16e", 0.3751, 0.3751, 0.3751], ["As", "16e", 0.875, 0.875, 0.875]], "relaxed_in": "r²SCAN", "starting_structure": "an ordered model of a disordered alloy, made by putting other elements into a structure from the Materials Project or the Crystallography Open Database and relaxing it with the learned potential PET-OMat"}, "values": {"host_band_gap_eV": 1.46, "stable_charges": [2, 1, 0], "further_charges_may_be_stable": true, "transition_levels": [{"charges": "+2/+1", "above_valence_band_eV": 0.53, "below_conduction_band_eV": 0.93}, {"charges": "+1/0", "above_valence_band_eV": 0.94, "below_conduction_band_eV": 0.52}], "capture_of_a_carrier": {"charge_before": 2, "captures": "electron", "zero_phonon_line_eV": 0.93, "relaxation_energy_eV": 0.18, "mean_phonon_energy_meV": 25, "huang_rhys_factor": 7.0, "classical_barrier_to_nonradiative_capture_eV": 0.81, "emission_peak_if_radiative_eV": 0.75, "emission_width_at_300_K_eV": 0.23}}, "ground_state": {"method": "r²SCAN", "program": "our DFT code", "energy_above_hull_meV_per_atom": 1, "magnetic_order": "none"}, "notes_on_the_results": {"notes": ["VASP then relaxed the perfect cell and three of the defect's structures in HSE06, on the same lattice. The perfect cell's atoms hardly moved. The valence-band top is the perfect cell's highest level, moved by r²SCAN's step from its k-point to the true top, and the gap of 1.5 eV is HSE06's by our DFT code.", "With r²SCAN, VASP also relaxed the states that are stable or nearly so in a larger supercell, of 128 atoms whose images lie 16.0 Å apart, and corrected them likewise. That changed their energies by +0.03 eV at +2, +0.02 eV at +1 and +0.09 eV at 0. HSE06 wasn't run in that cell, and its energies at those charges are given the same changes.", "As the Fermi level rises through the gap, the defect's charge goes from +2 to +1, then 0. (+2/+1) lies 0.53 eV above the valence-band top and 0.93 eV below the conduction-band bottom. (+1/0) lies 0.94 eV above the valence-band top and 0.52 eV below the conduction-band bottom. No negative state was found to be stable in the gap.", "Counting from the valence-band top, the study from r²SCAN's energies, in the same gap, has (+2/+1) at 0.37 eV; (+1/0) at 0.83 eV.", "At a charge of +2, it has 4 As at 2.47 Å, where Al had 4 As at 2.45 Å. At a charge of +1, with one unpaired electron and 75% of the atoms' spin on five As, it has 4 As at 2.51 to 2.54 Å, where Al had 4 As at 2.45 Å. At a charge of 0, it has 4 As at 2.53 to 2.58 Å, where Al had 4 As at 2.45 Å.", "The defect's own relaxation in HSE06 gained 0.01 eV at +2, 0.00 eV at +1 and 0.01 eV at 0.", "At a charge of +2 the defect can capture an electron from the conduction-band bottom, which frees 0.93 eV. The atoms then move, by 2.0 amu^½ Å in mass-weighted distance, and give 0.18 eV to phonons, so the emission peaks at 0.75 eV. Of that relaxation, 0.02 eV is the correction for the cell's size, mostly for the ions' polarisation beyond it. The motion and its forces are only those within the cell. By the forces that set off that motion, the phonons' mean energy is 25 meV, and so the Huang–Rhys factor is 7.0. That makes the band 0.16 eV wide at half its height in the cold, and 0.23 eV at 300 K. The two states' parabolas cross 0.81 eV up, which is the classical barrier to capture without light. Any error in HSE06's gap passes into these energies. Stiff modes rule the phonons' mean energy, so the Huang–Rhys factor is a lower bound. In our one test, HSE06 put the emission of C in GaN 0.6 eV too low.", "No run was made at a negative charge, since the search stops where PBEsol shows no level of the defect's own for more electrons, so such a state isn't ruled out.", "The remaining notes are on the crystal's structure and ground state.", "At its size, the gap in r²SCAN is typically 20 to 40% too narrow, by our tests, and can be under half the real one."]}, "run_times": {"this_property": ["Our DFT code, r²SCAN single point (16 atoms, 3×3×3 k-mesh): 10 s on 4 vCPUs (AMD EPYC).", "Our DFT code, HSE06 single point (16 atoms, 4×4×4 k-mesh): 46 s on 16 vCPUs (AMD EPYC).", "Our DFT code, r²SCAN single point with band energies (16 atoms, 4×4×4 k-mesh, bands at 4 k-points): 15 s on 4 vCPUs (AMD EPYC).", "Our DFT code, r²SCAN DFPT Γ-point phonons, permittivity and Born charges with their ground state (16 atoms, 4×4×4 k-mesh, 7×7×7 k-mesh for the density and further k-points of its own for the field's response): 89 s on 16 vCPUs (AMD EPYC).", "pydefect, finite-size charge corrections, 11 runs: 2 to 3 s each on 4 vCPUs, summing to 27 s.", "Its runs, timed or not, include those on the perfect crystal, and the semilocal search for the defect's structures."]}}